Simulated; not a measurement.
{"formula": "Rb2HgTe2", "space_group": "Ibam", "property": "Bader charges", "method": {"name": "r²SCAN+rVV10, with Bader's analysis of the density", "program": "our DFT code", "known_error": "In our tests on over 100 crystals, our DFT code's and VASP's mean charges of an element differed by 0.01 e in the median, and by about 0.3 e at most, in perchlorates, where our DFT code's match a calculation with all the electrons."}, "notes": ["A Bader charge is not an oxidation state: in a salt it's usually smaller, and in an alloy it also counts how the atoms share the space.", "Our own script averages the atoms' charges, and gives any maximum of the density on a bond between two like atoms of a non-metal or metalloid to those atoms.", "The values leave out spin–orbit coupling.", "The remaining notes are on the crystal's structure and ground state.", "The gap in r²SCAN+rVV10 is typically 20 to 30% too narrow, by our tests.", "With spin–orbit coupling a gap in r²SCAN+rVV10 is usually too narrow, so it needn't be nearer the real one than the gap without."], "values": {"mean_charges_e": {"Rb": 0.79, "Hg": 0.09, "Te": -0.84}, "mean_basin_volumes_Å3": {"Rb": 31.4, "Hg": 26.1, "Te": 56.6}}, "structure": {"cell": {"a": 7.546, "b": 14.697, "c": 7.384}, "sites": [["Rb", "8j", 0.1886, 0.3602, 0], ["Hg", "4a", 0, 0, 0.25], ["Te", "8j", 0.2011, 0.1102, 0]], "relaxed_in": "r²SCAN+rVV10", "starting_structure": "a calculated one, made by putting other elements into a structure from the Materials Project or the Crystallography Open Database and relaxing it with the learned potential PET-OMat"}, "ground_state": {"method": "r²SCAN+rVV10", "program": "our DFT code", "energy_above_hull_meV_per_atom": 0, "magnetic_order": "none"}, "run_times": {"this_property": ["Our DFT code, r²SCAN+rVV10 single point with Bader charges (10 atoms, 96 k-points): 25 s on 4 vCPUs (AMD EPYC)."]}}